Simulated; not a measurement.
{"formula": "Ca2AgSbS4", "space_group": "Fmm2", "property": "Raman spectrum", "method": {"name": "harmonic modes at Γ, from force constants, Born charges and Raman tensors by perturbation theory in r²SCAN, with Placzek's formula for a powder's areas at 532 nm and 300 K, off resonance", "program": "The DFT code, with our own scripts for the modes, their symmetries and their areas", "known_error": "In our tests on 40 insulators, half of 110 measured Raman lines were met within 1.4%, and nine in ten within 7%; the line of largest area was the one that is measured strongest in 8 of 10 crystals (whose spectra we took from memory), and no efficiency was set against a measured one."}, "notes": ["Strongest means of largest area. Widths aren't calculated, and a narrow line may stand taller.", "A mode whose frequency is imaginary or zero has no Raman strength.", "Only a few kinds of bond are examined in naming a mode's motion, so it may also stretch others.", "A negative frequency is an imaginary one.", "Stability away from Γ wasn't calculated.", "The values leave out spin–orbit coupling.", "The remaining notes are on the crystal's structure and ground state.", "r²SCAN puts Cu's and Ag's filled d levels too high, so such a compound's gap is typically 0.6 to 1.1 eV too narrow, and can close."], "caution": "Some of these results are doubtful; see the notes after them.", "structure": {"cell": {"a": 7.994, "b": 11.362, "c": 8.059}, "sites": [["Ag", "4a", 0, 0, 0], ["Ca", "8b", 0.25, 0.25, 0.2162], ["Sb", "4a", 0, 0, 0.4883], ["S", "8c", 0, 0.2444, 0.4684], ["S", "8d", 0.2283, 0, 0.6943]], "relaxed_in": "r²SCAN", "starting_structure": "a calculated one from the Alexandria database"}, "values": {"lines_allowed_by_symmetry": 21, "strongest_line_cm-1": 287, "strongest_line_percent_of_area": 42, "strongest_line_efficiency_1e-9_per_cm_per_sr": 22000, "total_efficiency_1e-9_per_cm_per_sr": 54000, "lines": [{"frequency_cm-1": -15, "symmetry": "B2", "area_percent_of_strongest": null, "kinetic_energy_and_motion": "Ag 66%, S 26%"}, {"frequency_cm-1": 47, "symmetry": "A1", "area_percent_of_strongest": null, "kinetic_energy_and_motion": "Ag 73%"}, {"frequency_cm-1": 56, "symmetry": "B1", "area_percent_of_strongest": 1, "kinetic_energy_and_motion": "Ag 67%"}, {"frequency_cm-1": 87, "symmetry": "B1", "area_percent_of_strongest": 4, "kinetic_energy_and_motion": "Sb 45%, Ca 29%, S 24%"}, {"frequency_cm-1": 91, "symmetry": "A1", "area_percent_of_strongest": 2, "kinetic_energy_and_motion": "Sb 36%, Ca 33%, S 30%"}, {"frequency_cm-1": 103, "symmetry": "B2", "area_percent_of_strongest": "<1", "kinetic_energy_and_motion": "Sb 69%, S 18%; stretches Sb–S"}, {"frequency_cm-1": 145, "symmetry": "B2", "area_percent_of_strongest": "<1", "kinetic_energy_and_motion": "S 50%, Ca 50%"}, {"frequency_cm-1": 150, "symmetry": "A2", "area_percent_of_strongest": "<1", "kinetic_energy_and_motion": "Ca 70%, S 30%"}, {"frequency_cm-1": 154, "symmetry": "B1", "area_percent_of_strongest": 1, "kinetic_energy_and_motion": "S 89%"}, {"frequency_cm-1": 160, "symmetry": "B2", "area_percent_of_strongest": "<1", "kinetic_energy_and_motion": "Ca 63%, S 34%"}, {"frequency_cm-1": 175, "symmetry": "A1", "area_percent_of_strongest": 5, "kinetic_energy_and_motion": "S 86%"}, {"frequency_cm-1": 177, "symmetry": "B1", "area_percent_of_strongest": 4, "kinetic_energy_and_motion": "Ca 95%"}, {"frequency_cm-1": 192, "symmetry": "A1", "area_percent_of_strongest": 32, "kinetic_energy_and_motion": "S 100%; stretches Sb–S"}, {"frequency_cm-1": 230, "symmetry": "A2", "area_percent_of_strongest": "<1", "kinetic_energy_and_motion": "S 92%"}, {"frequency_cm-1": 240, "symmetry": "B1", "area_percent_of_strongest": 6, "kinetic_energy_and_motion": "S 62%, Ca 38%"}, {"frequency_cm-1": 241, "symmetry": "A1", "area_percent_of_strongest": 7, "kinetic_energy_and_motion": "S 62%, Ca 38%"}, {"frequency_cm-1": 248, "symmetry": "B2", "area_percent_of_strongest": 16, "kinetic_energy_and_motion": "S 67%, Ca 33%"}, {"frequency_cm-1": 254, "symmetry": "B1", "area_percent_of_strongest": 31, "kinetic_energy_and_motion": "S 78%, Sb 20%; stretches Sb–S"}, {"frequency_cm-1": 259, "symmetry": "A2", "area_percent_of_strongest": 1, "kinetic_energy_and_motion": "S 78%, Ca 22%"}, {"frequency_cm-1": 265, "symmetry": "B2", "area_percent_of_strongest": 28, "kinetic_energy_and_motion": "S 76%, Ca 24%"}, {"frequency_cm-1": 287, "symmetry": "A1", "area_percent_of_strongest": 100, "kinetic_energy_and_motion": "S 85%; stretches Sb–S"}], "optical_modes_by_where_symmetry_allows_them": {"Raman": "3A2", "Raman and infrared": "6A1 + 6B1 + 6B2"}, "mean_electronic_permittivity": 8.03}, "ground_state": {"method": "r²SCAN", "program": "dft", "energy_above_hull_meV_per_atom": 13, "magnetic_order": "none"}, "notes_on_the_results": {"notes": ["Its lines under 50 cm⁻¹ aren't counted among the strongest, in the shares or in the efficiencies. They lie close to the laser's own line, and their areas go nearly as the inverse square of an unsure frequency. As calculated, and in percent of the strongest line above 50 cm⁻¹, the area is 7 at 47 cm⁻¹.", "In the vibration at 287 cm⁻¹, with the largest move of an atom taken as 0.1 Å, the first-order changes of length include +0.02 to +0.12 Å for Sb–S (2.47 to 2.78 Å long, and changing most at 2.47) and −0.03 to 0.00 Å for Ag–S (2.68 to 3.07 Å long, and changing most at 2.68).", "For the three strongest lines above 50 cm⁻¹, the sites with at least 15% of the kinetic energy are: S2 (80%) in the A1 line at 287 cm⁻¹; S1 (95%) in the A1 line at 192 cm⁻¹; S2 (78%) and Sb (20%) in the B1 line at 254 cm⁻¹. An element's sites are numbered in the structure's order.", "With a least direct gap of only 1.16 eV in r²SCAN, the Raman strengths are rough, and in our test a gap of 1.2 eV gave ZnO the wrong strongest line. They grow fast as a gap narrows, so any error in the gap shows in them, and a laser of 2.33 eV that is near the real gap, or above it, gives other strengths, by resonance.", "The lowest frequency is too near zero to tell whether the crystal would distort, since for such a vibration a real one under 20 cm⁻¹ can't be told from an imaginary one.", "Polar modes are given at their transverse frequencies, with only the Raman area that is scattered within about 15 cm⁻¹ of those. Their longitudinal and oblique waves scatter at other frequencies, up to 324 cm⁻¹, and are left out of the lines, the total and the shares."]}, "run_times": {"this_property": ["r²SCAN DFPT Γ-point phonons, permittivity and Born charges with their ground state (8 atoms, 128 k-points, 432-point k-mesh for the density and further k-points of its own for the field's response): 87 s on 16 vCPUs (AMD EPYC).", "r²SCAN DFPT Γ-point phonons with their ground state (8 atoms, 576 k-points): 66 s on 16 vCPUs (AMD EPYC).", "r²SCAN DFPT Raman tensors and χ⁽²⁾ with their ground state (8 atoms, 4×4×4 k-mesh, 11×11×11 k-mesh for the density and further k-points of its own for the field's response): 7.0 min on 16 vCPUs (AMD EPYC).", "Together these used 2.6 vCPU-hours."]}}